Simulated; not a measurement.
{"formula": "Be3Al2Si6O18", "space_group": "P6/mcc", "property": "the elastic constants, and the bulk, shear and Young's moduli", "method": {"name": "small strains, starting from the crystal as relaxed in r²SCAN", "program": "VASP 6.6.1", "run_in": "r²SCAN", "as_run": ["VASP strained the relaxed crystal, in r²SCAN."], "in_general": "The cell is strained slightly along each independent direction, its atoms are relaxed, and the elastic constants are read from the stresses, in the ground state's own method and magnetic order. The moduli are Hill's means for a dense polycrystal at 0 K. They say how a perfect crystal gives at first, and nothing of when it yields or breaks. Our DFT code, VASP or ABINIT gives the forces and stresses, and our own scripts fit the constants to them. Outside our DFT code they also relax the atoms, and they correct VASP's stress for its cutoff."}, "notes": ["VASP strained the relaxed crystal, in r²SCAN."], "values": {"bulk_modulus_in_GPa": 186, "shear_modulus_in_GPa": 79, "Young's_modulus_in_GPa": 209}, "structure": {"cell": {"a": 9.216, "c": 9.212}, "sites": [["Be", "6f", 0.5, 0, 0.25], ["Al", "4c", "1/3", "2/3", 0.25], ["Si", "12l", 0.116, 0.3882, 0], ["O", "12l", 0.0736, 0.7632, 0], ["O", "24m", 0.1456, 0.4993, 0.1454]], "relaxed_in": "r²SCAN", "starting_structure": "a measured one from the Crystallography Open Database"}, "notes_on_the_results": {"notes": ["Elastic constants in GPa (atoms relaxed under strains of about 1%, x along a and y in the plane of a and b): C₁₁ = 314, C₁₂ = 133, C₁₃ = 122, C₃₃ = 289, C₄₄ = 65.8.", "A polycrystal, by Hill's mean: bulk modulus 186 GPa, shear modulus 79.4 GPa, Young's modulus 209 GPa, Poisson's ratio 0.31."]}, "run_times": {"this_calculation": ["The learned potential PET-OMat, finite-difference Hessian to precondition DFT's relaxation, 5 runs (58 atoms): 10 to 26 s each on 4 vCPUs (AMD EPYC), summing to 92 s.", "VASP, r²SCAN relaxation in a fixed cell for the elastic constants, 3 runs (58 atoms, 4×4×4 k-mesh): from 14 min (2 steps) to 23 min (3 steps) on 16 vCPUs, summing to 56 min.", "VASP, r²SCAN relaxation in a fixed cell for the elastic constants, 2 runs (58 atoms, 4×4×4 k-mesh): 29 min (3 steps) and 46 min (4 steps) on 32 vCPUs.", "Together these used 55 vCPU-hours."]}}